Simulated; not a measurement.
{"formula": "Ce2NiB10", "space_group": "Pbam", "property": "a calculation that gave no result", "of": {"calculation": "magnetocrystalline anisotropy", "settings": {"functional": "r2SCAN", "self-consistent": false}}, "method": {"name": "magnetocrystalline anisotropy, for the crystal as relaxed in r²SCAN", "program": "dft"}, "notes": ["The remaining notes are on the crystal's structure and ground state.", "r²SCAN leaves the 4f electron of trivalent Ce at the Fermi level, which can make an insulator a metal. A partly filled 4f shell has several states in r²SCAN, and a calculation can end in one that is up to 0.1 eV per atom above the lowest.", "r²SCAN can give a metal moments that are too large, or that the real one lacks, and can choose the wrong order."], "structure": {"cell": {"a": 5.604, "b": 11.15, "c": 4.168}, "sites": [["Ce", "4g", 0.1866, 0.3622, 0], ["Ni", "2b", 0, 0, 0.5], ["B", "4h", 0.031, 0.187, 0.5], ["B", "4h", 0.1266, 0.5407, 0.5], ["B", "4h", 0.1579, 0.6977, 0.5], ["B", "8i", 0.1993, 0.1135, 0.1996]], "relaxed_in": "r²SCAN", "starting_structure": "a measured one from the Crystallography Open Database"}, "ground_state": {"method": "r²SCAN", "program": "dft", "energy_above_hull_meV_per_atom": 0, "magnetic_order": "ferromagnetic"}, "notes_on_the_results": {"notes": ["The anisotropy is not settled, since the spins' response to spin–orbit coupling could not be solved."]}, "run_times": {"this_calculation": ["r²SCAN single point with force-theorem magnetic anisotropy, stopped by an error (26 atoms, 216 k-points, spin-polarised): 4.3 min on 16 vCPUs (AMD EPYC)."]}}